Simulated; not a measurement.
{"formula": "Ba2Pd6Bi", "space_group": "C2/m", "property": "Bader charges", "method": {"name": "r²SCAN, with Bader's analysis of the density", "program": "our DFT code", "known_error": "In our tests on over 100 crystals, our DFT code's and VASP's mean charges of an element differed by 0.01 e in the median, and by about 0.3 e at most, in perchlorates, where our DFT code's match a calculation with all the electrons."}, "notes": ["Sites are numbered by element in the order of the structure's list, and are given only where an element's atoms differ by 0.05 e or more.", "A Bader charge is not an oxidation state: in a salt it's usually smaller, and in an alloy it also counts how the atoms share the space.", "Our own script averages the atoms' charges, and gives any maximum of the density on a bond between two like atoms of a non-metal or metalloid to those atoms.", "Electrons between the atoms, as in an electride, count as an atom's unless the density has a maximum there.", "The values leave out spin–orbit coupling."], "structure": {"cell": {"a": 10.656, "b": 6.009, "c": 6.418, "beta": 105.27}, "sites": [["Ba", "4i", 0.3687, 0, 0.1911], ["Pd", "4i", 0.1183, 0, 0.6591], ["Pd", "8j", 0.1506, 0.2675, 0.3197], ["Bi", "2a", 0, 0, 0]], "relaxed_in": "r²SCAN", "starting_structure": "a calculated one from the Alexandria database"}, "values": {"mean_charges_e": {"Ba": 1.24, "Pd": -0.43, "Bi": 0.1}, "charges_of_unlike_sites_e": {"Pd1": -0.39, "Pd2": -0.45}, "mean_basin_volumes_Å3": {"Ba": 24.3, "Pd": 20.8, "Bi": 24.8}}, "ground_state": {"method": "r²SCAN", "program": "our DFT code", "energy_above_hull_meV_per_atom": 65, "magnetic_order": "none"}, "run_times": {"this_property": ["Our DFT code, r²SCAN single point with Bader charges (9 atoms, 448 k-points): 18 s on 16 vCPUs (AMD EPYC)."]}}